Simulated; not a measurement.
{"formula": "LuNiSi3", "space_group": "Cmmm", "property": "formation and cohesive energy", "units": {"formation energy": "eV per atom", "cohesive energy": "eV per atom"}, "notes": ["These energies are for 0 K, without zero-point motion, and without spin–orbit coupling unless their method names it.", "The starting structure is a calculated one, made by putting other elements into a structure from the Materials Project or the Crystallography Open Database and relaxing it with the learned potential PET-OMat, with 10 atoms in the primitive cell.", "A method without structure_from relaxed the crystal itself. Its time sums all of its runs on this crystal, with any search of magnetic orders. A method with structure_from starts from that ground state, whose runs its time leaves out, and so does one with relaxed_again_from, which then relaxes the crystal by its own method. Runs on elements and free atoms, which many crystals share, are mostly left out too. Machines differ, so like runs' times can differ severalfold. K-points are counted before symmetry."], "notes_on_several_methods": [{"methods": ["B3LYP", "HSE06", "HSE06+D3", "HSEsol", "PBE0", "r²SCAN0", "r²SCANh"], "note": "Elemental Ni's magnetic order and energy are in doubt, since its d orbitals have several states. In our tests in HSE06, a ferromagnet of lower symmetry lay 0.05 eV per atom below the cubic one that was compared."}], "calculated": {"the local density approximation": [{"method": "LDA", "program": "our DFT code", "notes": ["Its PAW files were made for PBE, and in tests two programs' LDA formation energies typically differed by 0.01 eV per atom, and by 0.02 in oxides."], "values": {"formation energy": -0.756}, "vCPU_hours": 0.22, "longest_run": "Our DFT code, LDA relaxation (10 atoms, 240 k-points, 5 steps): 29 s on 4 vCPUs (Intel Xeon)"}], "GGAs": [{"method": "AM05", "program": "VASP 6.6.1", "values": {"formation energy": -0.752}}, {"method": "BLYP", "program": "our DFT code", "values": {"formation energy": -0.457}, "vCPU_hours": 0.23, "longest_run": "Our DFT code, BLYP relaxation (10 atoms, 240 k-points, 6 steps): 36 s on 4 vCPUs (Intel Xeon)"}, {"method": "PBE", "program": "our DFT code", "values": {"formation energy": -0.648}, "vCPU_hours": 0.22, "longest_run": "Our DFT code, PBE relaxation (10 atoms, 240 k-points, 6 steps): 32 s on 4 vCPUs (Intel Xeon)"}, {"method": "PBEsol", "program": "our DFT code", "values": {"formation energy": -0.738}, "vCPU_hours": 0.23, "longest_run": "Our DFT code, PBEsol single point (10 atoms, 640 k-points): 33 s on 4 vCPUs (Intel Xeon)"}, {"method": "revPBE", "program": "our DFT code", "values": {"formation energy": -0.619}, "vCPU_hours": 0.22, "longest_run": "Our DFT code, revPBE relaxation (10 atoms, 240 k-points, 6 steps): 29 s on 4 vCPUs (Intel Xeon)"}, {"method": "RPBE", "program": "our DFT code", "values": {"formation energy": -0.608}, "vCPU_hours": 0.25, "longest_run": "Our DFT code, RPBE single point (10 atoms, 640 k-points): 35 s on 4 vCPUs (Intel Xeon)"}], "GGAs with dispersion forces": [{"method": "BEEF-vdW", "program": "VASP 6.6.1", "values": {"formation energy": -0.594}}, {"method": "optB86b-vdW", "program": "VASP 6.6.1", "values": {"formation energy": -0.663}}, {"method": "optB88-vdW", "program": "VASP 6.6.1", "values": {"formation energy": -0.593}}, {"method": "PBE+D3", "program": "our DFT code", "values": {"formation energy": -0.726}, "vCPU_hours": 0.23, "longest_run": "Our DFT code, PBE+D3 relaxation (10 atoms, 240 k-points, 5 steps): 31 s on 4 vCPUs (Intel Xeon)"}, {"method": "rev-vdW-DF2", "program": "VASP 6.6.1", "values": {"formation energy": -0.656}}, {"method": "revPBE+D3", "program": "our DFT code", "values": {"formation energy": -0.769}, "vCPU_hours": 0.24, "longest_run": "Our DFT code, revPBE+D3 single point (10 atoms, 640 k-points): 40 s on 4 vCPUs (Intel Xeon)"}, {"method": "rVV10", "program": "VASP 6.6.1", "values": {"formation energy": -0.54}}, {"method": "vdW-DF-cx", "program": "VASP 6.6.1", "values": {"formation energy": -0.705}}, {"method": "vdW-DF2", "program": "VASP 6.6.1", "values": {"formation energy": -0.363}}, {"method": "vdW-DF3-opt2", "program": "VASP 6.6.1", "values": {"formation energy": -0.663}}], "meta-GGAs": [{"method": "LAK", "program": "VASP 6.6.1", "values": {"formation energy": -0.522}, "notes_on_the_results": {"notes": ["Its formation energy is from hcp Lu (space group P6_3/mmc, ferromagnetic in LAK, unlike the real metal), ferromagnetic fcc Ni (space group Fm-3m) and Si (space group Fd-3m)."]}}, {"method": "MS2", "program": "VASP 6.6.1", "values": {"formation energy": -0.544}}, {"method": "OFR2", "program": "VASP 6.6.1", "notes": ["In our tests this functional took one or more elements, which it isn't run on, to energies that seem too low by over 0.1 eV per atom. A compound could do the same."], "values": {"formation energy": -0.665}}, {"method": "r²SCAN", "program": "our DFT code", "values": {"formation energy": -0.672, "cohesive energy": 5.27}, "vCPU_hours": 0.28, "longest_run": "Our DFT code, r²SCAN single point (10 atoms, 640 k-points): 39 s on 4 vCPUs (Intel Xeon)", "notes_on_the_results": {"notes": ["Its formation energy is from hcp Lu (space group P6_3/mmc, ferromagnetic in r²SCAN, unlike the real metal; the moments lower it by about 25 meV per atom), ferromagnetic fcc Ni (space group Fm-3m) and Si (space group Fd-3m)."]}}, {"method": "r²SCAN", "program": "VASP 6.6.1", "values": {"formation energy": -0.668, "cohesive energy": 5.26}, "notes_on_the_results": {"notes": ["Its formation energy is from hcp Lu (space group P6_3/mmc, ferromagnetic in r²SCAN, unlike the real metal; the moments lower it by about 25 meV per atom), ferromagnetic fcc Ni (space group Fm-3m) and Si (space group Fd-3m)."]}}, {"method": "r²SCAN+D3", "program": "our DFT code", "values": {"formation energy": -0.71}, "vCPU_hours": 0.26, "longest_run": "Our DFT code, r²SCAN+D3 single point (10 atoms, 640 k-points): 33 s on 4 vCPUs (Intel Xeon)", "notes_on_the_results": {"notes": ["Its formation energy is from hcp Lu (space group P6_3/mmc, ferromagnetic in r²SCAN+D3, unlike the real metal; the moments lower it by about 25 meV per atom), ferromagnetic fcc Ni (space group Fm-3m) and Si (space group Fd-3m)."]}}, {"method": "r²SCAN+D4", "program": "our DFT code", "values": {"formation energy": -0.694}, "vCPU_hours": 0.26, "longest_run": "Our DFT code, r²SCAN+D4 single point (10 atoms, 640 k-points): 36 s on 4 vCPUs (Intel Xeon)", "notes_on_the_results": {"notes": ["Its formation energy is from hcp Lu (space group P6_3/mmc, ferromagnetic in r²SCAN+D4, unlike the real metal; the moments lower it by about 25 meV per atom), ferromagnetic fcc Ni (space group Fm-3m) and Si (space group Fd-3m)."]}}, {"method": "r²SCAN+rVV10", "program": "our DFT code", "values": {"formation energy": -0.694, "cohesive energy": 5.48}, "vCPU_hours": 0.27, "longest_run": "Our DFT code, r²SCAN+rVV10 single point (10 atoms, 243 k-points, light settings): 22 s on 4 vCPUs (Intel Xeon)", "notes_on_the_results": {"notes": ["Its formation energy is from hcp Lu (space group P6_3/mmc, ferromagnetic in r²SCAN+rVV10, unlike the real metal; the moments lower it by about 25 meV per atom), ferromagnetic fcc Ni (space group Fm-3m) and Si (space group Fd-3m)."]}}], "hybrid functionals": [{"method": "B3LYP", "program": "our DFT code", "values": {"formation energy": -0.52}, "vCPU_hours": 4.9, "longest_run": "Our DFT code, B3LYP relaxation (10 atoms, 100 k-points, 6 steps): 8.4 min on 16 vCPUs (AMD EPYC)", "notes_on_the_results": {"notes": ["Its formation energy is from hcp Lu (space group P6_3/mmc, ferromagnetic in the lowest state that our search found in B3LYP, unlike the real metal), ferromagnetic fcc Ni (space group Fm-3m) and Si (space group Fd-3m)."]}}, {"method": "HSE06", "program": "our DFT code", "values": {"formation energy": -0.686}, "vCPU_hours": 3.1, "longest_run": "Our DFT code, HSE06 relaxation (10 atoms, 100 k-points, 5 steps): 4.3 min on 16 vCPUs (AMD EPYC)", "notes_on_the_results": {"notes": ["Its formation energy is from hcp Lu (space group P6_3/mmc, ferromagnetic in the lowest state that our search found in HSE06, unlike the real metal; the moments lower it by about 45 meV per atom), fcc Ni (space group Fm-3m, antiferromagnetic in the lowest state that our search found in HSE06, unlike the real metal) and Si (space group Fd-3m)."]}}, {"method": "HSE06+D3", "program": "our DFT code", "values": {"formation energy": -0.8}, "vCPU_hours": 2.6, "longest_run": "Our DFT code, HSE06+D3 relaxation (10 atoms, 100 k-points, 7 steps): 3.8 min on 16 vCPUs (AMD EPYC)", "notes_on_the_results": {"notes": ["Its formation energy is from hcp Lu (space group P6_3/mmc, ferromagnetic in the lowest state that our search found in HSE06+D3, unlike the real metal; the moments lower it by about 45 meV per atom), ferromagnetic fcc Ni (space group Fm-3m) and Si (space group Fd-3m)."]}}, {"method": "HSEsol", "program": "our DFT code", "values": {"formation energy": -0.755}, "vCPU_hours": 3.0, "longest_run": "Our DFT code, HSEsol relaxation (10 atoms, 100 k-points, 6 steps): 5.5 min on 16 vCPUs (Intel Xeon)", "notes_on_the_results": {"notes": ["Its formation energy is from hcp Lu (space group P6_3/mmc, ferromagnetic in the lowest state that our search found in HSEsol, unlike the real metal), ferromagnetic fcc Ni (space group Fm-3m) and Si (space group Fd-3m)."]}}, {"method": "PBE0", "program": "our DFT code", "values": {"formation energy": -0.686}, "vCPU_hours": 4.2, "longest_run": "Our DFT code, PBE0 relaxation (10 atoms, 100 k-points, 5 steps): 5.9 min on 16 vCPUs (AMD EPYC)", "notes_on_the_results": {"notes": ["Its formation energy is from hcp Lu (space group P6_3/mmc, ferromagnetic in the lowest state that our search found in PBE0, unlike the real metal), fcc Ni (space group Fm-3m, antiferromagnetic in the lowest state that our search found in PBE0, unlike the real metal) and Si (space group Fd-3m)."]}}, {"method": "r²SCAN0", "program": "our DFT code", "values": {"formation energy": -0.676}, "vCPU_hours": 3.5, "longest_run": "Our DFT code, r²SCAN0 relaxation (10 atoms, 100 k-points, 5 steps): 6.1 min on 16 vCPUs (Intel Xeon)", "notes_on_the_results": {"notes": ["Its formation energy is from hcp Lu (space group P6_3/mmc, ferromagnetic in the lowest state that our search found in r²SCAN0, unlike the real metal), fcc Ni (space group Fm-3m, antiferromagnetic in the lowest state that our search found in r²SCAN0, unlike the real metal) and Si (space group Fd-3m)."]}}, {"method": "r²SCANh", "program": "our DFT code", "values": {"formation energy": -0.69}, "vCPU_hours": 3.1, "longest_run": "Our DFT code, r²SCANh relaxation (10 atoms, 100 k-points, 5 steps): 4.5 min on 16 vCPUs (Intel Xeon)", "notes_on_the_results": {"notes": ["Its formation energy is from hcp Lu (space group P6_3/mmc, ferromagnetic in the lowest state that our search found in r²SCANh, unlike the real metal), ferromagnetic fcc Ni (space group Fm-3m) and Si (space group Fd-3m)."]}}]}, "without_a_value": [{"methods": ["SCAN in VASP"], "why": "Our set-up doesn't run it."}, {"methods": ["PBE+U in our DFT code"], "why": "Our set-up doesn't run it: PBE+U's Hubbard U and elements' energies were fitted to oxides, and don't hold in an alloy."}, {"methods": ["revTPSS in VASP"], "why": "Our set-up doesn't run it."}]}